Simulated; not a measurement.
{"material": "Rh(001) on N-ended Ta₂N(0001) (ε-Fe₂N structure)", "family": "metal films on ceramics with which they would react", "design": {"metal": "Rh(001)", "substrate": "Ta2N(0001):N"}, "interface": "Rh(001) on N-ended Ta₂N(0001) (ε-Fe₂N structure)", "metal_structure": "fcc", "model": "A clean film on a clean face, at 0 K. It is strained to a common cell with at least six of its atoms to a layer, and never to a smaller one or a multiple of that, even where the two lattices match, so it usually meets the face at many different sites. The work of adhesion is the work to part them, or twice the metal's surface energy if that is less. The contact angle follows from it by the Young–Dupré equation.", "method": "r²SCAN+rVV10 with PAW at 450 eV, in the DFT code. The learned potential PET-MAD searched for the face's reconstruction and the film's placing, and DFT relaxed the lowest that it found, with the ceramic's lower half held and the film's outer layers rigid. There is no dipole correction. Each material's crystal and surface energy, and an insulator's band edges, were calculated once beforehand, and aren't among this design's timed runs.", "check_against_measurements": {"summary": "This method failed its check. On 45 pairs that would react, changes in the work of adhesion were 1.3 J/m² from those of liquid drops, mostly read at second hand, where 0.45 was allowed and predicting none gives 0.94. Under half of the large changes had the right sign. The drops' works were divided by 0.78, for temperature. A real drop lies on the products of its reaction, while this film lies on the unreacted crystal. The angle was not scored, and the height and any barrier are unchecked.", "properties": {}}, "warnings": ["This face's ending names its highest atoms, or an ionic crystal's highest cation, which needn't make up its whole outer plane."], "work_of_adhesion_J_per_m2": 3.21, "work_to_part_J_per_m2": 3.21, "work_to_part_before_sides_relax_J_per_m2": 3.8, "work_to_part_by_PET_MAD_J_per_m2": 2.75, "given_back_as_sides_relax_J_per_m2": {"film": 0.35, "ceramic": 0.24}, "contact_angle_degrees": 88, "metal_surface_energy_J_per_m2": 3.08, "ceramic_surface_energy_mean_of_both_faces_J_per_m2": 3.24, "first_layer_above_highest_ceramic_atom_angstrom": 1.55, "first_layer_to_nearest_ceramic_atom": {"Rh–Ta": {"least_angstrom": 2.72, "mean_angstrom": 2.91, "film_atoms": 10, "film_atoms_near_the_least": 8, "near_means_within_angstrom": 0.35}, "Rh–N": {"least_angstrom": 1.91, "mean_angstrom": 2.23, "film_atoms": 10, "film_atoms_near_the_least": 8, "near_means_within_angstrom": 0.35}}, "in_the_top_angstrom_of_a_cell_of_the_bare_face": "2 N and 3 Ta", "area_angstrom2": 72.4, "film_principal_strains": [0.024, -0.0146], "angle_as_laid_between_film_shortest_in_plane_bond_and_face_shortest_repeat_degrees": 0.0, "k_mesh": [5, 2, 1], "crystals": ["Ta₂N is indexed in P-31m, with a = 5.279 Å, c = 4.921 Å, as DFT relaxed it. It started from the Materials Project's entry mp-1079438, which PET-MAD relaxed first."], "structure_relaxed_by_PET_MAD": {"cell_angstrom": [[5.279, 0.0, 0.0], [2.639, 13.715, 0.0], [0.0, 0.0, 26.675]], "elements": ["Ta", "Ta", "Ta", "Ta", "Ta", "Ta", "Ta", "Ta", "Ta", "N", "N", "N", "Ta", "Ta", "Ta", "Ta", "Ta", "Ta", "Ta", "Ta", "Ta", "N", "N", "N", "N", "N", "N", "Ta", "Ta", "Ta", "Ta", "Ta", "Ta", "Ta", "Ta", "Ta", "N", "N", "N", "Ta", "Ta", "Ta", "Ta", "Ta", "Ta", "Ta", "Ta", "Ta", "N", "N", "N", "N", "N", "N", "Rh", "Rh", "Rh", "Rh", "Rh", "Rh", "Rh", "Rh", "Rh", "Rh", "Rh", "Rh", "Rh", "Rh", "Rh", "Rh", "Rh", "Rh", "Rh", "Rh", "Rh", "Rh", "Rh", "Rh", "Rh", "Rh", "Rh", "Rh", "Rh", "Rh", "Rh", "Rh", "Rh", "Rh", "Rh", "Rh", "Rh", "Rh", "Rh", "Rh"], "positions_angstrom": [[1.722, 2.978, 5.5], [4.362, 7.549, 5.5], [7.001, 12.121, 5.5], [4.36, 1.595, 5.501], [1.721, 6.167, 5.501], [4.36, 10.738, 5.501], [4.482, 13.714, 5.504], [4.483, 4.571, 5.504], [1.843, 9.143, 5.504], [0.001, 0.0, 6.625], [2.64, 4.572, 6.625], [5.28, 9.144, 6.625], [0.874, 1.514, 7.87], [3.513, 6.085, 7.87], [6.152, 10.657, 7.87], [3.513, 3.058, 7.87], [6.152, 7.63, 7.87], [3.513, 12.202, 7.87], [3.531, 0.0, 7.868], [0.892, 4.572, 7.868], [3.531, 9.143, 7.868], [2.639, 1.524, 9.115], [5.279, 6.096, 9.115], [2.639, 10.667, 9.115], [5.279, 3.048, 9.115], [2.64, 7.62, 9.115], [5.279, 12.191, 9.115], [1.763, 3.052, 10.384], [4.398, 7.617, 10.394], [7.029, 12.183, 10.345], [4.391, 1.528, 10.344], [1.758, 6.095, 10.393], [4.402, 10.66, 10.384], [1.767, -0.002, 10.339], [4.405, 4.575, 10.386], [7.045, 9.138, 10.388], [-0.009, 0.0, 11.519], [2.644, 4.56, 11.6], [5.283, 9.157, 11.601], [0.889, 1.522, 12.716], [3.509, 6.06, 12.861], [6.17, 10.662, 12.879], [3.53, 3.052, 12.878], [6.148, 7.654, 12.862], [3.529, 12.188, 12.713], [3.55, -0.0, 12.793], [6.197, 4.54, 12.911], [3.556, 9.171, 12.913], [2.598, 1.488, 13.726], [5.285, 6.087, 13.801], [2.662, 10.803, 13.922], [5.301, 2.907, 13.92], [2.644, 7.623, 13.802], [5.235, 12.224, 13.725], [5.219, 6.845, 15.622], [7.858, 6.86, 15.621], [7.869, 9.556, 15.524], [7.839, 12.389, 15.38], [7.839, 15.03, 15.383], [7.869, 17.863, 15.524], [5.232, 9.438, 15.165], [5.199, 12.301, 15.65], [10.479, 15.122, 15.65], [10.511, 17.982, 15.166], [3.87, 5.44, 17.402], [6.53, 5.453, 17.414], [6.509, 8.271, 17.4], [6.513, 10.944, 17.404], [6.549, 13.713, 17.386], [6.513, 16.481, 17.403], [9.169, 8.256, 17.414], [9.152, 10.942, 17.393], [9.135, 13.712, 17.386], [9.153, 16.483, 17.394], [5.193, 6.855, 19.281], [7.832, 6.855, 19.281], [7.832, 9.598, 19.281], [7.832, 12.341, 19.281], [7.832, 15.084, 19.281], [7.832, 17.827, 19.281], [5.193, 9.598, 19.281], [5.193, 12.341, 19.281], [10.472, 15.084, 19.281], [10.472, 17.827, 19.281], [3.873, 5.483, 21.175], [6.513, 5.483, 21.175], [6.513, 8.226, 21.175], [6.513, 10.969, 21.175], [6.513, 13.712, 21.175], [6.513, 16.456, 21.175], [9.152, 8.226, 21.175], [9.152, 10.969, 21.175], [9.152, 13.712, 21.175], [9.152, 16.456, 21.175]]}, "structure_relaxed_by_DFT": {"cell_angstrom": [[5.279, 0.0, 0.0], [2.639, 13.715, 0.0], [0.0, 0.0, 26.675]], "elements": ["Ta", "Ta", "Ta", "Ta", "Ta", "Ta", "Ta", "Ta", "Ta", "N", "N", "N", "Ta", "Ta", "Ta", "Ta", "Ta", "Ta", "Ta", "Ta", "Ta", "N", "N", "N", "N", "N", "N", "Ta", "Ta", "Ta", "Ta", "Ta", "Ta", "Ta", "Ta", "Ta", "N", "N", "N", "Ta", "Ta", "Ta", "Ta", "Ta", "Ta", "Ta", "Ta", "Ta", "N", "N", "N", "N", "N", "N", "Rh", "Rh", "Rh", "Rh", "Rh", "Rh", "Rh", "Rh", "Rh", "Rh", "Rh", "Rh", "Rh", "Rh", "Rh", "Rh", "Rh", "Rh", "Rh", "Rh", "Rh", "Rh", "Rh", "Rh", "Rh", "Rh", "Rh", "Rh", "Rh", "Rh", "Rh", "Rh", "Rh", "Rh", "Rh", "Rh", "Rh", "Rh", "Rh", "Rh"], "positions_angstrom": [[1.722, 2.978, 5.5], [4.362, 7.549, 5.5], [7.001, 12.121, 5.5], [4.36, 1.595, 5.501], [1.721, 6.167, 5.501], [4.36, 10.738, 5.501], [4.482, 13.714, 5.504], [4.483, 4.571, 5.504], [1.843, 9.143, 5.504], [0.001, 0.0, 6.625], [2.64, 4.572, 6.625], [5.28, 9.144, 6.625], [0.874, 1.514, 7.87], [3.513, 6.085, 7.87], [6.152, 10.657, 7.87], [3.513, 3.058, 7.87], [6.152, 7.63, 7.87], [3.513, 12.202, 7.87], [3.531, 0.0, 7.868], [0.892, 4.572, 7.868], [3.531, 9.143, 7.868], [2.639, 1.524, 9.115], [5.279, 6.096, 9.115], [2.639, 10.667, 9.115], [5.279, 3.048, 9.115], [2.64, 7.62, 9.115], [5.279, 12.191, 9.115], [1.759, 3.055, 10.376], [4.394, 7.61, 10.388], [7.024, 12.188, 10.358], [4.385, 1.528, 10.358], [1.754, 6.105, 10.388], [4.399, 10.66, 10.376], [1.764, 0.0, 10.33], [4.408, 4.569, 10.382], [7.047, 9.147, 10.382], [-0.004, 0.0, 11.518], [2.646, 4.57, 11.576], [5.286, 9.145, 11.576], [0.914, 1.529, 12.696], [3.508, 6.095, 12.834], [6.185, 10.653, 12.848], [3.545, 3.062, 12.848], [6.148, 7.62, 12.834], [3.553, 12.186, 12.696], [3.58, -0.001, 12.852], [6.176, 4.536, 12.85], [3.537, 9.18, 12.849], [2.613, 1.519, 13.697], [5.272, 6.063, 13.76], [2.673, 10.785, 13.863], [5.312, 2.93, 13.863], [2.634, 7.653, 13.761], [5.252, 12.195, 13.697], [5.231, 6.884, 15.548], [7.87, 6.829, 15.547], [7.896, 9.53, 15.488], [7.857, 12.392, 15.317], [7.857, 15.036, 15.318], [7.895, 17.899, 15.488], [5.246, 9.479, 15.112], [5.23, 12.314, 15.603], [10.508, 15.114, 15.602], [10.524, 17.95, 15.113], [3.891, 5.45, 17.364], [6.546, 5.469, 17.373], [6.532, 8.263, 17.364], [6.536, 10.93, 17.347], [6.57, 13.714, 17.342], [6.537, 16.498, 17.347], [9.186, 8.244, 17.372], [9.169, 10.947, 17.331], [9.15, 13.714, 17.338], [9.171, 16.482, 17.331], [5.214, 6.856, 19.224], [7.853, 6.856, 19.224], [7.853, 9.599, 19.224], [7.853, 12.342, 19.224], [7.853, 15.085, 19.224], [7.853, 17.828, 19.224], [5.214, 9.599, 19.224], [5.214, 12.342, 19.224], [10.492, 15.085, 19.224], [10.492, 17.828, 19.224], [3.894, 5.485, 21.118], [6.533, 5.485, 21.118], [6.533, 8.228, 21.118], [6.533, 10.971, 21.118], [6.533, 13.714, 21.118], [6.533, 16.457, 21.118], [9.173, 8.228, 21.118], [9.173, 10.971, 21.118], [9.173, 13.714, 21.118], [9.173, 16.457, 21.118]]}, "notes_on_the_results": {"warnings": ["By PET-MAD's energies of known phases, these two would react, by 0.36 eV an atom. This is their contact before any new phase has grown."]}, "run_times": ["search of a film's placings with PET-MAD (94 atoms): 52 s on 16 vCPUs (Intel Xeon).", "r²SCAN+rVV10 relaxation of a slab, 5 runs (40 to 94 atoms): 21 to 329 s each on 16 vCPUs (AMD EPYC)."]}